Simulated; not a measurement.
{"formula": "TlCuZrSe3", "space_group": "Cmcm", "property": "Bader charges", "method": {"name": "r²SCAN, with Bader's analysis of the density", "program": "our DFT code", "known_error": "In our tests on over 100 crystals, our DFT code's and VASP's mean charges of an element differed by 0.01 e in the median, and by about 0.3 e at most, in perchlorates, where our DFT code's match a calculation with all the electrons."}, "notes": ["A Bader charge is not an oxidation state: in a salt it's usually smaller, and in an alloy it also counts how the atoms share the space.", "Our own script averages the atoms' charges, and gives any maximum of the density on a bond between two like atoms of a non-metal or metalloid to those atoms.", "The values leave out spin–orbit coupling.", "The remaining notes are on the crystal's structure and ground state.", "r²SCAN puts Cu's and Ag's filled d levels too high, so such a compound's gap is typically 0.6 to 1.1 eV too narrow, and can close."], "values": {"mean_charges_e": {"Tl": 0.64, "Cu": 0.33, "Zr": 2.01, "Se": -1.0}, "mean_basin_volumes_Å3": {"Tl": 29.0, "Cu": 13.5, "Zr": 13.5, "Se": 29.6}}, "structure": {"cell": {"a": 3.872, "b": 14.686, "c": 10.185}, "sites": [["Tl", "4c", 0, 0.2509, 0.25], ["Cu", "4c", 0, 0.5356, 0.25], ["Zr", "4a", 0, 0, 0], ["Se", "4c", 0, 0.9341, 0.25], ["Se", "8f", 0, 0.3749, 0.552]], "relaxed_in": "r²SCAN", "starting_structure": "a calculated one from the Materials Project"}, "ground_state": {"method": "r²SCAN", "program": "our DFT code", "energy_above_hull_meV_per_atom": 0, "magnetic_order": "none"}, "run_times": {"this_property": ["Our DFT code, r²SCAN single point with Bader charges (12 atoms, 144 k-points): 26 s on 4 vCPUs (AMD EPYC)."]}}